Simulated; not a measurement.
{"fragment": "H", "formula": "H", "covered_by": "N*, 9 in the cell, or 8.0 a nm²", "face": "Mo(110)", "about": "Part of a network of reactions for the thermal atomic layer deposition of Mo on itself. The slab was cut from the crystal at rev-vdW-DF2's lattice (a = 3.149 Å), and is 6.7 Å thick, with its lowest 50% of atoms held. In rev-vdW-DF2's tests of this slab with Cl, CO and an adatom, a finer k-mesh than the energies' moved an energy of adsorption by up to 0.03 eV (1.5%), a wider cell (where the site was the same) by 0.02 eV (0.8%), and more held layers by 0.02 eV (0.9%), where the percentages are of those energies' mean size. ", "method": "Plane-wave PAW DFT in our DFT code. rev-vdW-DF2 made the structures and vibrations, from starts that learned potentials proposed, and r²SCAN+rVV10, optB88-vdW and RPBE are single points on those structures. optB88-vdW is close kin to rev-vdW-DF2, so their agreement shows little. RPBE has no dispersion, so it binds large fragments too weakly, to the slab and to each other. A star marks what is adsorbed. Energies are electronic, with no zero-point energy unless they say so. PET-MAD ran with D3 dispersion. The slab is Mo64, with its lowest 32 atoms held, in a cell of 1.12 nm² by 20 Å, with a dipole correction. Its k-mesh is 2×2 shifted for structures and 3×3 for energies, which are extrapolated from a Gaussian smearing of 0.2 eV. Each energy had a search for lower electronic states. rev-vdW-DF2's also tested for a magnet, and the other methods have spin only where it found one. In a bond or a structure the slab's atoms are marked (s) and the layer's (l), and z is from the slab's highest atom under the layer alone. Atoms count as bonded within 1.22 times the sum of their covalent radii plus 0.1 Å, and hollows of different stacking aren't told apart. Wavenumbers are with the slab held still, so by the reduced mass the stretch of a bond to one of its atoms is too low, by up to about half where that atom is much the lighter. The layer is held still too, so the stretch of a heavy atom's bond to one of its light atoms can be several times too low. The layer's copies are spectators, and whatever the equation names is added to them. Every structure has that same count, which stay whole on the slab but are arranged anew, and its energy is taken against the layer alone, as its own search arranged it, which needn't be the lowest way. What is added can squeeze the spectators into the rest of a small cell, which can cost more than on a wide face at this coverage. Only a metal atom that is added, bare or in a complex, may bond to spectators, and not if one of its ligands is their like. Any other bond to one counts as another species, and so as another step. Whether such a layer would form, or last at a process's temperature, isn't tested here.", "the_layer_alone_in_rev-vdW-DF2": {"copies_by_their_bonds": {"N to 3 Mo": 6, "N to 4 Mo": 3}}, "known_errors": ["Against 9 binding energies of H, O and small molecules on Ru, Rh and Ir, derived from measurements, the mean absolute error was 0.33 eV (29% of the mean size) in rev-vdW-DF2, 0.49 (43%) in r²SCAN+rVV10, 0.33 (29%) in optB88-vdW and 0.29 (25%) in RPBE. In rev-vdW-DF2, all of them were too strong. RPBE's error is mostly that of NH₃ and two alkanes, which it binds too weakly or not at all. In rev-vdW-DF2, 7 differences between them of over 0.2 eV (0.61 on average) were 25% off, and 100% had the right sign. So rev-vdW-DF2 missed our pass mark (0.2 eV and 25%, with differences under 50% off and 85% right in sign). Trends between faces are barely tested. No measured case had a halogen, a precursor or a large ligand, or was on Mo or a compound.", "That check is of clean faces. Among spectators only two values were checked, water's binding among O on Ru and CO's barrier to burning among O on Rh (with 0.44 of a layer, against the measured 0.5), and the mean absolute error was 0.18 eV (20% of the mean size) in rev-vdW-DF2, 0.33 (37%) in r²SCAN+rVV10, 0.18 (21%) in optB88-vdW and 0.27 (30%) in RPBE. These are too few for a pass.", "A lower arrangement may exist. A fragment that is no step's reactant has seldom had such a start.", "Of 161 random states and tops on covered faces, a search twice as long from another seed found one lower by over 0.1 eV for 29 (18%), by 1.12 eV at most, and only a higher one for 25. It found one for 1 of the 2 that had none.", "In 14 random cases with no spin in the narrower cells, VASP's r²SCAN+rVV10 gave the saddles' heights over their two ends within 0.008 eV of this program's on average (1.0% of their mean size), and 0.04 eV at worst."], "search": "The learned potential PET-MAD relaxed 56 starts, and then 32 changes to the lowest. Another learned potential relaxed the lowest again. DFT relaxed 5 of the proposed structures.", "reaction": "0.5 H2(g) → H*", "its_energy_eV": {"covered": {"rev-vdW-DF2": -0.31, "r²SCAN+rVV10": -0.41, "optB88-vdW": -0.26, "RPBE": -0.15, "range": "0.26 eV, 92% of their mean size (0.15 eV without RPBE)", "signs": "agree"}, "clean": {"rev-vdW-DF2": -0.7, "r²SCAN+rVV10": -0.81, "optB88-vdW": -0.67, "RPBE": -0.58}}, "rise_from_the_clean_face_eV": {"rev-vdW-DF2": 0.39, "r²SCAN+rVV10": 0.4, "optB88-vdW": 0.41, "RPBE": 0.43, "range": "0.04 eV, 10% of their mean size (0.02 eV without RPBE)", "signs": "agree"}, "in_rev-vdW-DF2": {"bonded": "H to 3 Mo", "bonded_on_the_clean_face": "H to 3 Mo", "bonds_to_the_slab_Å": {"H1–Mo(s)": [1.89, 1.92, 2.14]}, "bader_charge_e": -0.36, "work_function_eV": {"the_layer_alone": 5.47, "with_it": 5.49}, "wavenumbers_cm-1": "528 1150 1285", "to_the_nearest_spectators_Å": ["H1–N(l) 2.51", "H1–N(l) 2.61", "H1–N(l) 2.76"], "structure_Å": "H1 0.00 0.00 0.97; Mo(s) -1.32 -0.64 -0.27; Mo(s) 0.66 1.74 -0.08; Mo(s) 1.30 -0.90 -0.07; N(l) 2.36 0.72 0.52; N(l) -2.60 0.25 1.00; N(l) -0.70 2.67 0.96"}, "run_times": ["a search for a fragment's layers with the learned potential PET-MAD (86 atoms): 2,232 s on 16 vCPUs (AMD EPYC).", "anneals by molecular dynamics, and relaxations with a learned potential, and not DFT (73 atoms): 90 s on one shared H100.", "relaxations with a learned potential, and not DFT, 2 runs (73 to 74 atoms): 1 s each on one shared H100.", "rev-vdW-DF2 relaxation of a slab in our DFT code, 9 runs (73 to 74 atoms): 52 to 142 s each on 16 vCPUs (AMD EPYC, Intel Xeon).", "rev-vdW-DF2 single point on a slab in our DFT code, with a search for lower electronic states, 4 runs (73 to 74 atoms): 20 to 262 s each on 16 vCPUs (AMD EPYC).", "a search for a fragment's poses with the learned potential PET-MAD (65 atoms): 28 s on 16 vCPUs (AMD EPYC).", "a search for a fragment's poses among spectators with the learned potential PET-MAD (74 atoms): 135 s on 16 vCPUs (AMD EPYC).", "r²SCAN+rVV10 single point on a slab in our DFT code, with a search for lower electronic states, 2 runs (73 to 74 atoms): 120 to 184 s each on 16 vCPUs (AMD EPYC, Intel Xeon).", "optB88-vdW single point on a slab in our DFT code, with a search for lower electronic states, 2 runs (73 to 74 atoms): 31 to 81 s each on 16 vCPUs (AMD EPYC, Intel Xeon).", "RPBE single point on a slab in our DFT code, with a search for lower electronic states, 2 runs (73 to 74 atoms): 62 to 75 s each on 16 vCPUs (AMD EPYC, Intel Xeon).", "rev-vdW-DF2 force constants of an adsorbate by finite differences in our DFT code (74 atoms): 101 s on 16 vCPUs (Intel Xeon)."]}